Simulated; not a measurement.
{"material": "amorphous SiO₂/largely crystalline HfO₂ with an oxide layer of 50% Ge and 50% Nb", "family": "dipole layers between amorphous silica and largely crystalline hafnia", "design": {"dopant": "Nb", "codopant": "Ge", "share": 50}, "added_cations_1e14_per_cm2": {"Ge": 3.63, "Nb": 3.63}, "method": "Learned potentials made this structure. NEP89 quenched the two films, and PET-MAD relaxed them, and then, with every mass set to 25 u, melted the middle of the stack at 5000 K, held it at 3200 K for 4.5 ps, cooled it to 1400 K in 9 ps and then to 100 K, and relaxed it. r²SCAN at 500 eV (PAW, Γ point, dipole correction) then relaxed it for up to 12 steps, towards 0.12 eV/Å. Atoms tagged 0 stayed where the potentials put them, and those tagged 2 moved as one body. The undoped stacks' and crystalline oxides' values were calculated beforehand in the DFT code, with the same PAW files. A threshold shift is the vacuum step of a blank, which is the same stack with a layer of HfO₂, less this stack's.", "check_against_measurements": "This method missed its check: for six elements, differences between mean shifts were 0.32 V off, where 0.25 was allowed and predicting no change gives 0.44. That supports a large change's direction, and not its size. The other quantities are unchecked. No measured shift was compared for Ge. No measured shift was compared for Nb.", "limits": "There is no silicon channel, gate metal or fixed charge, and the layer was put at the interface by hand. The potentials have no explicit long-range electrostatics. PET-MAD's energies favour large dipoles more than r²SCAN's do, so it probably exaggerates differences between layers. The slab's free faces can set its gap. The melt's height is fixed by an assumed volume for each oxide, which the added thickness mostly repeats.", "note": "This is one small glass. Its step scatters from glass to glass by 0.6 to 1.2 V, depending on the layer, so only the mean of many is a prediction. A state's shares are as the DFT code divides it among the atoms, and another division would give other shares.", "zero_of_the_shifts": "The blank only adds HfO₂ to HfO₂, which should shift nothing, yet its vacuum step lies 0.26 ± 0.05 V from that of the stack with no layer, for an unknown cause. So the zero of these shifts is unsure by about that much, and those from the blank were mostly more negative than the measured ones. This layer's mean shift is negative from the blank and positive from the stack with no layer, so the calculation doesn't show which way it moves a threshold.", "threshold_shift_of_all_cells_V": {"mean": -0.135, "standard_error": 0.064, "cells": 125, "mean_from_the_stack_with_no_layer": 0.124}, "r2SCAN": {"vacuum_step_hafnia_less_silica_eV": -1.7, "slab_gap_eV": 3.131, "highest_filled_state_shares": {"O": 0.94, "Si": 0.0, "Hf": 0.05, "Ge": 0.0, "Nb": 0.01}, "lowest_empty_state_shares": {"O": 0.31, "Si": 0.0, "Hf": 0.06, "Ge": 0.01, "Nb": 0.61}, "threshold_shift_V": 0.175, "largest_force_left_eV_per_angstrom": 0.098, "dopants": {"Ge": {"effective_coordination_number": 4.62, "oxygen_bond_angstrom": 1.81, "share_of_its_oxygens_on_Si": 0.06, "share_of_its_oxygens_on_Hf": 0.88}, "Nb": {"effective_coordination_number": 4.78, "oxygen_bond_angstrom": 1.922, "share_of_its_oxygens_on_Si": 0.21, "share_of_its_oxygens_on_Hf": 0.68}}, "Si_O_Si_bridges": 43, "oxygens_on_one_Si": 10, "O_O_bonds": 0}, "structure_from_the_learned_potentials": {"cell_angstrom": [10.5, 10.5, 29.0], "elements": "O Si Si O O O Si O O O O Si O Si Si O Si Si O O O Si Si O O O O O O O O O Si O O O Si Si O O O Si O O O O Si O Si O Si O O O O Si O O Si Si O O Si Si O O Si O Si O O O Hf O O Hf O O Hf O O O Hf Hf Hf O O Hf O O Hf O O Hf O O O Hf O O O O O O Hf Hf O O O O O O O O O O O Hf Hf O O O O O O Hf Hf O O Hf O O Hf Hf Hf O O O O Hf O Hf Hf Hf O O O Ge O O Nb O O Ge O Nb Ge O O O Ge Nb O O O O O O Nb O", "tags": "11011110011110101111101110110111100101000000001100000110011111001001000012212211222112212211122211111112211121121222122111212212221122222111122111111111111111111111111111", "positions_angstrom": [[1.32, 2.468, 9.477], [1.652, 7.852, 9.102], [0.545, 3.571, 8.628], [0.569, 2.163, 12.146], [0.058, 4.677, 9.744], [8.844, 3.381, 11.786], [5.011, 2.258, 11.552], [4.433, 6.752, 5.041], [5.133, 9.379, 5.537], [10.233, 8.899, 13.022], [4.864, 5.519, 9.278], [10.005, 6.096, 10.28], [3.588, 9.281, 12.298], [8.955, 9.348, 6.678], [3.924, 10.382, 13.43], [5.259, 4.156, 5.097], [10.445, 5.847, 13.291], [10.38, 8.347, 14.569], [7.021, 8.015, 12.922], [4.957, 1.909, 9.939], [8.639, 6.431, 9.502], [8.358, 6.497, 7.931], [3.339, 9.85, 10.798], [6.585, 2.412, 11.819], [4.543, 6.801, 13.608], [4.256, 7.725, 7.479], [0.359, 7.418, 9.914], [9.691, 6.141, 11.861], [6.817, 6.023, 7.855], [4.328, 3.658, 11.978], [6.671, 4.969, 12.254], [4.517, 1.127, 12.605], [5.68, 0.585, 9.268], [9.848, 2.943, 7.654], [9.446, 10.3, 7.892], [9.782, 6.823, 14.441], [4.066, 5.213, 5.475], [0.915, 1.479, 10.717], [5.896, 3.523, 7.508], [5.955, 1.586, 5.582], [10.474, 4.151, 5.364], [6.244, 3.152, 5.962], [1.408, 8.662, 7.715], [2.59, 8.597, 5.474], [10.284, 9.016, 5.752], [8.441, 7.936, 7.252], [7.337, 3.775, 11.369], [10.029, 0.774, 10.215], [6.064, 0.06, 6.196], [7.864, 3.404, 5.775], [1.165, 8.214, 6.182], [2.559, 4.74, 5.028], [1.379, 4.453, 7.531], [7.321, 0.656, 9.401], [2.276, 0.592, 10.871], [1.242, 4.994, 5.979], [0.971, 6.608, 6.01], [2.438, 6.461, 8.928], [9.843, 2.874, 12.993], [8.841, 0.01, 9.417], [4.82, 9.974, 10.109], [7.063, 4.103, 9.779], [9.262, 3.897, 6.439], [3.867, 6.323, 8.268], [2.583, 8.732, 10.001], [5.434, 0.229, 7.695], [4.122, 8.143, 5.88], [2.652, 0.223, 14.322], [6.134, 4.733, 8.569], [9.126, 5.378, 7.081], [7.634, 10.082, 6.038], [3.843, 5.244, 7.074], [2.564, 6.233, 14.871], [5.558, 7.74, 22.156], [5.557, 10.463, 21.962], [9.02, 0.684, 15.779], [9.058, 7.739, 22.154], [7.31, 5.253, 23.917], [9.376, 4.828, 19.745], [7.524, 3.965, 19.778], [9.06, 10.463, 21.963], [0.307, 2.812, 23.967], [9.058, 3.96, 23.544], [5.781, 5.613, 16.615], [2.21, 10.232, 16.164], [3.807, 5.254, 23.917], [9.056, 2.489, 22.154], [3.511, 7.354, 18.363], [3.807, 8.062, 23.969], [7.308, 2.812, 23.972], [8.935, 10.281, 19.835], [2.208, 5.627, 18.516], [0.757, 3.991, 20.058], [9.059, 9.209, 23.546], [0.309, 8.062, 23.969], [0.309, 0.004, 23.92], [1.479, 6.32, 13.208], [0.406, 1.84, 18.26], [3.897, 8.963, 19.731], [3.579, 6.3, 20.344], [10.314, 4.283, 13.656], [7.299, 9.005, 20.215], [9.123, 0.777, 17.995], [0.307, 5.254, 23.917], [2.059, 3.959, 23.544], [3.816, 2.321, 18.424], [5.422, 6.546, 18.629], [1.372, 8.415, 15.276], [7.308, 0.002, 23.919], [3.759, 3.716, 20.027], [5.194, 3.947, 17.939], [9.06, 5.213, 21.96], [1.236, 5.323, 15.944], [2.059, 10.462, 21.962], [5.559, 5.214, 21.961], [5.559, 2.489, 22.157], [7.308, 1.005, 20.348], [5.559, 3.96, 23.544], [7.308, 6.625, 22.444], [0.1, 6.511, 20.408], [7.991, 0.104, 12.723], [9.992, 3.646, 17.886], [2.059, 2.488, 22.154], [1.658, 8.304, 18.379], [3.808, 2.813, 23.97], [3.808, 1.373, 22.445], [5.758, 4.804, 19.798], [7.309, 8.061, 23.971], [2.057, 5.213, 21.961], [2.058, 9.209, 23.545], [7.415, 6.421, 20.226], [3.807, 1.063, 20.255], [0.307, 6.624, 22.443], [5.559, 9.21, 23.546], [0.307, 1.374, 22.444], [2.058, 7.74, 22.153], [3.808, 0.003, 23.92], [0.537, 0.894, 16.36], [0.225, 1.146, 20.171], [2.156, 9.982, 19.922], [6.268, 7.445, 15.692], [7.307, 1.374, 22.446], [3.808, 6.625, 22.443], [5.676, 10.263, 19.902], [2.026, 3.155, 17.738], [3.422, 4.577, 14.287], [5.455, 0.993, 18.284], [0.93, 4.75, 17.526], [2.196, 0.632, 18.28], [10.183, 6.064, 18.134], [7.271, 7.585, 18.686], [0.239, 9.141, 20.151], [5.047, 9.626, 14.43], [2.365, 4.861, 20.168], [8.606, 9.157, 10.309], [5.361, 10.362, 16.674], [0.117, 7.647, 19.033], [6.982, 0.418, 15.956], [9.05, 8.418, 18.484], [3.947, 1.107, 16.397], [5.792, 7.986, 14.144], [8.486, 9.058, 12.222], [9.374, 9.316, 15.401], [3.77, 9.064, 16.918], [9.334, 1.944, 14.239], [7.559, 6.126, 17.524], [6.136, 9.087, 18.064], [3.88, 6.397, 16.538], [5.027, 4.886, 13.339], [6.001, 4.583, 14.902]]}, "structure_after_r2SCAN": {"cell_angstrom": [10.5, 10.5, 29.0], "elements": "O Si Si O O O Si O O O O Si O Si Si O Si Si O O O Si Si O O O O O O O O O Si O O O Si Si O O O Si O O O O Si O Si O Si O O O O Si O O Si Si O O Si Si O O Si O Si O O O Hf O O Hf O O Hf O O O Hf Hf Hf O O Hf O O Hf O O Hf O O O Hf O O O O O O Hf Hf O O O O O O O O O O O Hf Hf O O O O O O Hf Hf O O Hf O O Hf Hf Hf O O O O Hf O Hf Hf Hf O O O Ge O O Nb O O Ge O Nb Ge O O O Ge Nb O O O O O O Nb O", "tags": "11011110011110101111101110110111100101000000001100000110011111001001000012212211222112212211122211111112211121121222122111212212221122222111122111111111111111111111111111", "positions_angstrom": [[1.36, 2.466, 9.427], [1.691, 7.864, 9.093], [0.545, 3.571, 8.628], [0.684, 2.232, 12.076], [0.093, 4.696, 9.742], [8.955, 3.458, 11.704], [5.103, 2.376, 11.466], [4.433, 6.752, 5.041], [5.133, 9.379, 5.537], [10.446, 9.025, 12.906], [4.869, 5.519, 9.28], [10.05, 6.129, 10.258], [3.656, 9.341, 12.249], [8.955, 9.348, 6.678], [4.024, 10.493, 13.312], [5.259, 4.156, 5.097], [10.586, 5.97, 13.218], [10.582, 8.488, 14.452], [7.182, 8.104, 12.792], [5.034, 1.999, 9.869], [8.68, 6.451, 9.492], [8.358, 6.497, 7.931], [3.398, 9.87, 10.737], [6.669, 2.503, 11.799], [4.705, 6.971, 13.461], [4.256, 7.725, 7.479], [0.409, 7.46, 9.935], [9.744, 6.229, 11.837], [6.817, 6.023, 7.855], [4.45, 3.796, 11.865], [6.822, 5.081, 12.148], [4.558, 1.247, 12.482], [5.728, 0.644, 9.238], [9.848, 2.943, 7.654], [9.446, 10.3, 7.892], [9.954, 6.973, 14.364], [4.066, 5.213, 5.475], [0.966, 1.489, 10.668], [5.896, 3.523, 7.508], [5.955, 1.586, 5.582], [10.474, 4.151, 5.364], [6.244, 3.152, 5.962], [1.408, 8.662, 7.715], [2.59, 8.597, 5.474], [10.284, 9.016, 5.752], [8.441, 7.936, 7.252], [7.445, 3.84, 11.305], [10.057, 0.802, 10.21], [6.064, 0.06, 6.196], [7.864, 3.404, 5.775], [1.165, 8.214, 6.182], [2.559, 4.74, 5.028], [1.379, 4.453, 7.531], [7.363, 0.721, 9.375], [2.3, 0.572, 10.796], [1.242, 4.994, 5.979], [0.971, 6.608, 6.01], [2.432, 6.451, 8.912], [9.985, 3.0, 12.894], [8.866, 0.054, 9.395], [4.894, 10.048, 10.112], [7.123, 4.107, 9.723], [9.262, 3.897, 6.439], [3.867, 6.323, 8.268], [2.712, 8.714, 9.934], [5.434, 0.229, 7.695], [4.122, 8.143, 5.88], [2.77, 0.342, 14.216], [6.134, 4.733, 8.569], [9.126, 5.378, 7.081], [7.634, 10.082, 6.038], [3.843, 5.244, 7.074], [2.757, 6.445, 14.685], [5.8, 8.048, 21.945], [5.798, 10.771, 21.751], [9.206, 0.84, 15.645], [9.299, 8.047, 21.943], [7.551, 5.561, 23.706], [9.594, 5.144, 19.538], [7.762, 4.243, 19.626], [9.302, 10.771, 21.752], [0.549, 3.12, 23.756], [9.299, 4.268, 23.333], [6.014, 5.838, 16.44], [2.376, 10.4, 16.062], [4.048, 5.562, 23.706], [9.297, 2.797, 21.943], [3.744, 7.614, 18.146], [4.048, 8.37, 23.758], [7.549, 3.12, 23.762], [9.162, 10.555, 19.64], [2.44, 5.917, 18.311], [0.982, 4.338, 19.866], [9.301, 9.517, 23.335], [0.55, 8.37, 23.758], [0.55, 0.312, 23.709], [1.611, 6.46, 13.058], [0.617, 2.105, 18.049], [4.126, 9.257, 19.516], [3.813, 6.604, 20.138], [10.481, 4.398, 13.555], [7.521, 9.271, 20.007], [9.315, 1.044, 17.816], [0.548, 5.562, 23.706], [2.3, 4.267, 23.333], [4.044, 2.621, 18.243], [5.65, 6.838, 18.425], [1.577, 8.548, 15.153], [7.549, 0.31, 23.708], [3.983, 4.013, 19.835], [5.45, 4.21, 17.779], [9.301, 5.521, 21.749], [1.437, 5.534, 15.756], [2.3, 10.77, 21.751], [5.8, 5.522, 21.75], [5.8, 2.797, 21.946], [7.539, 1.282, 20.133], [5.8, 4.268, 23.333], [7.549, 6.933, 22.233], [0.316, 6.839, 20.196], [8.178, 0.19, 12.608], [10.205, 3.918, 17.719], [2.3, 2.796, 21.944], [1.89, 8.616, 18.122], [4.049, 3.121, 23.759], [4.049, 1.681, 22.234], [6.024, 5.104, 19.613], [7.55, 8.369, 23.76], [2.298, 5.521, 21.75], [2.3, 9.517, 23.334], [7.652, 6.709, 20.022], [4.039, 1.361, 20.059], [0.548, 6.932, 22.232], [5.8, 9.518, 23.335], [0.548, 1.682, 22.233], [2.299, 8.048, 21.942], [4.049, 0.311, 23.71], [0.733, 1.102, 16.205], [0.445, 1.453, 19.965], [2.4, 10.273, 19.728], [6.49, 7.65, 15.539], [7.548, 1.682, 22.235], [4.049, 6.933, 22.232], [5.909, 10.548, 19.691], [2.241, 3.428, 17.564], [3.576, 4.75, 14.147], [5.643, 1.269, 18.073], [1.148, 5.015, 17.354], [2.423, 0.919, 18.092], [10.429, 6.361, 17.921], [7.498, 7.868, 18.461], [0.487, 9.439, 19.925], [5.216, 9.791, 14.264], [2.603, 5.161, 19.964], [8.645, 9.178, 10.239], [5.541, 10.631, 16.464], [0.355, 7.946, 18.801], [7.173, 0.642, 15.754], [9.277, 8.703, 18.273], [4.131, 1.342, 16.17], [5.951, 8.15, 13.996], [8.668, 9.128, 12.141], [9.586, 9.473, 15.283], [4.012, 9.295, 16.733], [9.458, 2.099, 14.139], [7.795, 6.331, 17.396], [6.385, 9.374, 17.85], [4.098, 6.617, 16.342], [5.175, 5.031, 13.206], [6.162, 4.754, 14.77]]}, "run_times": ["melt and quench of 2 cells with the learned potential PET-MAD, 64 runs (170 atoms): 2,487 to 5,472 s each on 4 vCPUs (AMD EPYC, Intel Xeon).", "r²SCAN relaxation, 128 runs (170 atoms): 121 to 1,749 s each on 16 vCPUs (AMD EPYC, Intel Xeon).", "HSE06 single point, 4 runs (170 atoms): 461 to 986 s each on 16 vCPUs (AMD EPYC, Intel Xeon)."]}